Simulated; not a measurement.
{"formula": "Rb2ZnNp2S6", "space_group": "C2/m", "property": "magnetic ground state among collinear orders", "method": {"name": "r²SCAN+rVV10", "program": "dft", "known_error": "On compounds of Ce, Yb and the actinides in our tests, it told rightly whether a magnet has a net moment or is an antiferromagnet in 29 of 41, and gave moments to 30 of 43 that have no magnetic order."}, "notes": ["The moments are spins alone, and a site's is that within a sphere whose radius is about 0.4 of its atom's shortest bond.", "A label such as S1 counts that element's sites, in the structure's order.", "The values with spin–orbit coupling rest on a further run, with no atom moved and the spins started along c. All the others leave it out. A small change in an actinide's spin doesn't show that the coupling matters little.", "A partly filled 5f shell has several states in r²SCAN, and a calculation can end in one that is up to 0.1 eV per atom above the lowest, with another gap and another ranking of the magnetic orders.", "The moments on neptunium are the spins alone, without the orbital moment, which opposes the spin and is usually as large or larger. The real moments on neptunium, and their order, may be quite different, or they may vanish.", "The fillings of the 5f orbitals in these states weren't compared, so some of the difference between them may not be a coupling of the spins.", "r²SCAN puts the filled 5f levels of neptunium too high and the empty ones too low, so the real gap may be much wider than r²SCAN's.", "With spin–orbit coupling a gap in r²SCAN+rVV10 is usually too narrow, so it needn't be nearer the real one than the gap without."], "caution": "Some of these results are doubtful; see the notes after them.", "values": {"magnetic_order": "antiferromagnetic", "kind_of_order_is_decided_in_this_method": true, "net_moment_μB_per_formula_unit": 0.0, "site_moments_μB": {"Np": [2.92, -2.92], "S1": [0.04, -0.04], "S2": [0.06, -0.06, 0.0]}, "with_spin_orbit": {"sizes_of_spin_moments_μB": {"Np": 2.75}}, "without_it_on_the_same_k_points": {"sizes_of_spin_moments_μB": {"Np": 2.92}}, "list_of_orders": [{"order": "the ground state's order (spins opposed in half of the Np–Np pairs at 3.89 Å, none at 4.02 Å and none at 8.10 Å)", "energy_meV_per_magnetic_atom": -180}, {"order": "spins opposed in half of the Np–Np pairs at 3.89 Å, none at 4.02 Å and all at 8.10 Å", "energy_meV_per_magnetic_atom": -180}, {"order": "spins opposed in none of the Np–Np pairs at 3.89 Å, all at 4.02 Å and all at 8.10 Å", "energy_meV_per_magnetic_atom": -180}, {"order": "spins opposed in none of the Np–Np pairs at 3.89 Å, all at 4.02 Å and none at 8.10 Å", "energy_meV_per_magnetic_atom": -180}, {"order": "spins opposed in all of the Np–Np pairs at 3.89 Å, all at 4.02 Å and all at 8.10 Å", "energy_meV_per_magnetic_atom": -173}, {"order": "parallel spins", "energy_meV_per_magnetic_atom": 0}]}, "structure": {"cell": {"a": 6.666, "b": 12.107, "c": 8.09, "beta": 105.84}, "sites": [["Rb", "4g", 0, 0.1572, 0], ["Zn", "2c", 0, 0, 0.5], ["Np", "4h", 0, 0.3342, 0.5], ["S", "4i", 0.2433, 0, 0.3315], ["S", "8j", 0.2334, 0.1738, 0.6921]], "relaxed_in": "r²SCAN+rVV10", "starting_structure": "a calculated one from the Alexandria database"}, "ground_state": {"method": "r²SCAN+rVV10", "program": "dft", "energy_above_hull_meV_per_atom": 88}, "notes_on_the_results": {"notes": ["By their coarse meshes of k-points, the list's energies can be several meV off.", "Spins are opposed in half of the Np–Np pairs at 3.91 Å and in none at 4.02 Å. The spins form (110) layers 1.9 to 3.8 Å apart, two up and two down.", "This is the lowest state found from 12 collinear starts. The list's distances and energies, per Np, are from rougher runs with fewer k-points, on the structure relaxed from parallel spins. With the two compared states relaxed and with the full k-points, this state lies 183 meV per Np below parallel spins. The list leaves out further states, from −176 up. In the list, the state at 0 is a metal."]}}